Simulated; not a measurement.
{"formula": "Os2Si3", "space_group": "Pbcn", "property": "point defect", "of": {"defect": "Al on Si's site", "site": ["Si", "8d", 0.1804, 0.0636, 0.5895]}, "method": {"name": "DD-RSH-CAM supercell at one k-point, with the atoms held where r²SCAN left them after a search in PBEsol, and corrected for its size", "program": "VASP 6.6.1, with our DFT code for the band gap and the permittivities, and pydefect 0.10.1 for the correction", "known_error": "Four deep acceptors' levels were 0.4 to 1.2 eV deeper than measured."}, "notes": ["This method can miss carriers that trap themselves on low-spin Co in its oxides, so it may miss one on Os here, and a shallow level may in truth be deep.", "Only the nearest neighbours are listed, so longer bonds may be left out.", "A shallow level's depth isn't the hybrid's own, since the model takes its mass and permittivity from the study in r²SCAN.", "The remaining notes are on the crystal's structure and ground state.", "In an intermetallic compound, boride, carbide or silicide of a transition metal, the gap in r²SCAN can be too wide as well as too narrow."], "caution": "Some of these results are doubtful; see the notes after them.", "values": {"host_band_gap_eV": 1.17, "stable_charges": [0, -1], "transition_levels": [{"charges": "0/-1", "above_valence_band_eV": 0.0, "below_conduction_band_eV": 1.17, "kind": "shallow acceptor"}]}, "structure": {"cell": {"a": 11.188, "b": 8.963, "c": 5.591}, "sites": [["Os", "4c", 0, 0.0374, 0.25], ["Os", "4c", 0, 0.577, 0.25], ["Os", "8d", 0.2449, 0.1871, 0.2377], ["Si", "8d", 0.0742, 0.2048, 0.9427], ["Si", "8d", 0.1324, 0.3965, 0.397], ["Si", "8d", 0.1804, 0.0636, 0.5895]], "relaxed_in": "r²SCAN", "starting_structure": "a calculated one from the Materials Project"}, "ground_state": {"method": "r²SCAN", "program": "our DFT code", "energy_above_hull_meV_per_atom": 0, "magnetic_order": "none"}, "notes_on_the_results": {"notes": ["Charges from +1 to −1 were calculated, in a supercell of 80 atoms whose images lie 10.6 Å apart. There, at one mean-value k-point, away from Γ, VASP relaxed ten defect structures with PBEsol, and then, with r²SCAN, the best at each charge that the defect held. A relaxation stops, often at its first step in the second functional, once it is predicted to gain under 4 meV more in the first or 8 meV in the second, and that gain is counted. One that runs out of steps may have up to 50 meV left. The size correction (after Kumagai and Oba) uses a static permittivity of 43 to 65 by axis. Of three sites it is on the one that is lowest at a charge of −1, by 0.04 and 0.09 eV in PBEsol. Its other charges were started only there, and on another site its levels may differ.", "VASP then ran DD-RSH-CAM on two of the defect's structures and on the perfect cell, with the atoms held. Those are the states that were stable in r²SCAN or might become so, and the hybrid hasn't tested any other charge. The valence-band top is the perfect cell's highest level, moved by r²SCAN's step from its k-point to the true top, and the gap of 1.2 eV is DD-RSH-CAM's by our DFT code. These values leave out spin–orbit coupling, which narrows the ground state's gap by 0.09 eV. DD-RSH-CAM's share of exact exchange falls from 100% at short range to 6% at long range, which is the inverse of the crystal's electronic permittivity, and is half way between at 0.3 Å. Where a band edge is made of d levels whose shell isn't full, DD-RSH-CAM's gap can be far too wide: by 1 to 3 eV in the monoxides from MnO to NiO (Liu et al., 2020, J. Phys.: Condens. Matter 32, 015502). In our tests it is 0.7 eV too wide in TiO₂, whose shell is empty, and in LiCoO₂, whose cobalt has no moment, it is 6.5 eV where HSE06 gives 4.2.", "As the Fermi level rises through the gap, the defect's charge goes from 0 to −1. (0/−1) is shallow: no deeper state of its hole was found, and a hydrogen-like model with a calculated band mass of 0.33 free-electron masses binds it by under 0.01 eV. No positive state was found to be stable in the gap.", "Counting from the valence-band top, the study from r²SCAN's energies, in HSE06's gap of 1.4 eV, has (0/−1) shallow, under 0.01 eV from the valence-band top by a hydrogen-like model.", "At a charge of −1, it has 5 Os at 2.42 to 2.77 Å and 4 Si at 2.61 to 2.79 Å, where Si had 5 Os at 2.37 to 2.78 Å and 4 Si at 2.63 to 2.81 Å.", "In DD-RSH-CAM some of the charge is in a band at a charge of 0, so that state is left out.", "These further numbers aren't settled. A state at a charge of 0 isn't counted, since some of the charge is in a band. If it is counted, then by DD-RSH-CAM's own states, at 0 and −1, (0/−1) lies 0.01 eV inside the valence band. The energy of so spread a hole depends on the cell. At its one k-point, the perfect crystal's highest filled level lies 0.22 eV below the valence-band top, and the hole gains up to 0.11 eV by exchange with itself.", "The remaining notes are on the crystal's structure and ground state.", "Learned potentials relaxed some other structures of this formula and put them higher, and DFT didn't calculate them, so one may still be lower."]}, "run_times": {"this_property": ["Our DFT code, r²SCAN DFPT permittivity and Born charges with their ground state (40 atoms, 54 k-points, 200-point k-mesh for the density and further k-points of its own for the field's response): 3.1 min on 16 vCPUs (AMD EPYC).", "Our DFT code, RPA@r²SCAN dielectric matrix at one q-point with its ground state (40 atoms, 2 k-points, 2,339 empty bands, 100 eV screening cutoff): 3.5 min on 16 vCPUs (Intel Xeon).", "Our DFT code, DD-RSH-CAM single point (40 atoms, 45 k-points): 2.4 min on 32 vCPUs (AMD EPYC).", "Our DFT code, DD-RSH-CAM's screened stand-in single point with band energies (40 atoms, 45 k-points, bands at 2 k-points): 6.9 min on 32 vCPUs (Intel Xeon).", "Our DFT code, r²SCAN single point (40 atoms, 16 k-points): 29 s on 4 vCPUs (Intel Xeon).", "Our DFT code, HSE06 single point with band energies (40 atoms, 45 k-points, bands at 2 k-points): 3.7 min on 32 vCPUs (AMD EPYC).", "Our DFT code, r²SCAN single point with band energies (40 atoms, 32 k-points, bands at 4 k-points): 13 s on 16 vCPUs (Intel Xeon).", "Our DFT code, r²SCAN DFPT Γ-point phonons, permittivity and Born charges with their ground state (40 atoms, 54 k-points, 200-point k-mesh for the density and further k-points of its own for the field's response): 5.1 min on 16 vCPUs (AMD EPYC).", "pydefect, finite-size charge corrections, 10 runs: 2 to 3 s each on 4 vCPUs, summing to 21 s.", "Its runs, timed or not, include those on the perfect crystal, and the semilocal search for the defect's structures."]}}